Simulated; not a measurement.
{"conductor": "TiN (rock salt)", "boundary": "Σ5 (430)/(100)[001] asymmetric tilt boundary", "disorientation_deg": 36.9, "series": ["The resistance of grain boundaries in TiN (rock salt): the misorientation of the (310) twin, on other planes through [001]", "The resistance of the Σ5 (430)/(100)[001] asymmetric tilt boundary in cubic conductors"], "method": "Landauer transmission at zero bias between two semi-infinite perfect crystals, from plane-wave PAW DFT in our DFT code, in r²SCAN, PBEsol and LAK (the meta-GGA of Lebeda, Aschebrock and Kümmel), all on one structure. The junction's potential comes from a slab of 234 atoms, with about 15 Å or more of each crystal, k-points that span 57 Å or more, Fermi–Dirac occupations at 300 K and no search for lower electronic states. Each crystal's potential comes from a bulk run of its own. The plane waves fade out smoothly around 510 eV in r²SCAN, 480 eV in PBEsol and 570 eV in LAK. The conductance per area, G, is averaged over the electrons' energies at 300 K, with the atoms at rest, and is summed over 343 inequivalent k-points in r²SCAN, which the program refined. With G₁ and G₂ the perfect crystals' ballistic conductances, the specific resistance is 1/G − (1/G₁ + 1/G₂)/2, a formula that takes the arriving electrons' directions to be randomised. 1 fΩ m² is 10⁻¹⁵ Ω m². In r²SCAN, PBEsol and LAK we left out the program's second self-consistent run, at 300 K and on refined k-points.", "structure_found_by": "The clean boundary is flat, ordered and at 0 K. 3,733 trials on interatomic potentials, ranked by the learned potential PET-MAD, proposed its forms, at the crystal's own composition. r²SCAN relaxed the best in a periodic bicrystal, whose boundaries are about 14 Å apart, and this is the lowest that ended soundly, or the simplest that ties with it. It was then set between two perfect crystals at r²SCAN's lattice, which were held at the offset of that bicrystal's grains, and r²SCAN relaxed the 21 Å between them again, in a slab with about 7 Å or more of each.", "tests": "On 15 ordered grain boundaries in 11 conductors, 25 Å of each crystal in the slab changed the resistance by at most 0.5%. Relaxing a region about 10 Å thicker around each of those boundaries changed its resistance by at most 2%. As a second code, SIESTA with TBtrans repeated 200 of our smaller ordered boundaries in PBEsol, on the same structures and by the same formula. Of those, 95 had a guest, and 183 were drawn at random. It gave no result on 2 more. Our DFT code's whole resistance differed from SIESTA's by a median 1.3%, and by at most 20%.", "lab_check": "We found no usable measurement of the resistance of a boundary or fault in such a compound. On elemental metals' clean boundaries this method missed its lab check, as in earlier studies, since real polycrystals resisted up to several times as much.", "doubts": ["Some of these results are doubtful; see the notes after them."], "results": {"r²SCAN": {"specific_resistance_fOhm_m2": 1.78, "conductance_per_fOhm_m2": 0.381, "perfect_crystal's_ballistic_conductance_per_fOhm_m2": {"lower grain": 1.25, "upper grain": 1.13}, "percent_of_channels_reflected": {"lower grain": 69.6, "upper grain": 66.3}, "percent_that_must_reflect_for_want_of_a_channel_at_the_same_wavevector_of_this_cell": {"lower grain": 12.0, "upper grain": 2.0}, "program's_estimate_of_the_k_sum's_error_in_the_conductance_percent": 0.8}, "PBEsol": {"specific_resistance_fOhm_m2": 1.69, "conductance_per_fOhm_m2": 0.394, "perfect_crystal's_ballistic_conductance_per_fOhm_m2": {"lower grain": 1.25, "upper grain": 1.12}, "percent_of_channels_reflected": {"lower grain": 68.5, "upper grain": 64.9}, "percent_that_must_reflect_for_want_of_a_channel_at_the_same_wavevector_of_this_cell": {"lower grain": 12.0, "upper grain": 2.0}, "program's_estimate_of_the_k_sum's_error_in_the_conductance_percent": 0.8}, "LAK": {"specific_resistance_fOhm_m2": 1.82, "conductance_per_fOhm_m2": 0.376, "perfect_crystal's_ballistic_conductance_per_fOhm_m2": {"lower grain": 1.26, "upper grain": 1.13}, "percent_of_channels_reflected": {"lower grain": 70.1, "upper grain": 66.8}, "percent_that_must_reflect_for_want_of_a_channel_at_the_same_wavevector_of_this_cell": {"lower grain": 12.0, "upper grain": 2.0}, "program's_estimate_of_the_k_sum's_error_in_the_conductance_percent": 0.8}}, "range_across_methods_as_percent_of_their_mean": 7.1, "resistivity_that_one_such_boundary_across_a_line_every_10_nm_would_add_uOhm_cm": {"r²SCAN": 17.8, "PBEsol": 16.9, "LAK": 18.2}, "copper_calculated_likewise": {"boundary": "Σ5 (210)[001] symmetric tilt boundary", "specific_resistance_fOhm_m2": {"r²SCAN": 0.142, "PBEsol": 0.14, "LAK": 0.146}, "this_boundary's_over_that": {"r²SCAN": 13, "PBEsol": 12, "LAK": 12}}, "the_boundary": {"about": "In r²SCAN, for the clean boundary in the periodic bicrystal. A bond joins unlike atoms within 2.64 Å. An atom is disturbed if its neighbours lie, as a root mean square, over a tenth of the shortest bond from their places in either grain.", "lattice_constants_A": [4.232, 4.232, 4.232], "energy_J_m2": 2.055, "excess_volume_A3_per_A2": 0.83, "repeat's_area_A2": 44.8, "the_boundary's_plane_is": "no mirror or glide plane", "disturbed_atoms_per_nm2": 62.5, "net_bonds_missing_per_nm2": 17.9, "shortest_distances_A": {"bicrystal": {"N–N": 2.77, "N–Ti": 1.94, "Ti–Ti": 2.82}, "bulk": {"N–N": 2.99, "N–Ti": 2.12, "Ti–Ti": 2.99}}}, "its_electrons": {"method": "r²SCAN", "percent_reflected_at_0.15_eV_below_the_Fermi_level_at_it_and_0.15_eV_above": [69, 68, 68], "least_and_most_Bader_charge_e": {"between_the_crystals": {"N": [-1.88, -1.7], "Ti": [1.58, 1.93]}, "in_the_lower_crystal": {"N": -1.83, "Ti": 1.83}}}, "structure": {"repeat_in_the_plane_A": [[4.2322, 0.0, 0.0], [2.1161, 10.5805, 0.0]], "lower_crystal": {"fills_the_heights_below_A": 3.582, "vectors_A": [[-4.2322, 0.0, 0.0], [2.1161, -10.5805, 0.0], [0.0, 2.9625, 0.4232]], "atoms_A": [["Ti", 2.116, 11.004, 3.793], ["N", 4.232, 10.58, 6.756]]}, "atoms_between_A": [["N", 2.116, 0.419, 3.788], ["Ti", 4.232, 0.432, 3.805], ["N", 2.116, 3.38, 4.208], ["Ti", 4.232, 3.391, 4.215], ["N", 2.116, 6.352, 4.632], ["Ti", 4.232, 6.35, 4.631], ["N", 2.116, 9.321, 5.068], ["Ti", 4.232, 9.316, 5.063], ["N", 4.232, 1.691, 5.491], ["Ti", 2.116, 1.683, 5.474], ["N", 4.232, 4.653, 5.902], ["Ti", 2.116, 4.653, 5.886], ["N", 4.232, 7.625, 6.324], ["Ti", 2.116, 7.621, 6.322], ["N", 2.116, 0.011, 6.768], ["Ti", 0.0, 0.004, 6.786], ["N", 2.116, 2.953, 7.18], ["Ti", 4.232, 2.964, 7.177], ["Ti", 4.232, 5.932, 7.568], ["N", 2.116, 5.926, 7.59], ["Ti", 4.232, 8.89, 8.012], ["N", 2.116, 8.908, 8.037], ["N", 4.232, 1.261, 8.461], ["Ti", 2.116, 1.258, 8.49], ["N", 4.232, 4.204, 8.837], ["Ti", 2.116, 4.232, 8.862], ["Ti", 2.116, 7.233, 9.262], ["N", 4.232, 7.198, 9.276], ["N", 4.232, 10.175, 9.778], ["Ti", 2.116, 10.168, 9.779], ["Ti", 4.232, 2.496, 10.136], ["N", 2.116, 2.541, 10.166], ["N", 2.116, 5.518, 10.492], ["Ti", 4.232, 5.451, 10.503], ["N", 2.116, 8.475, 11.008], ["Ti", 4.232, 8.465, 11.028], ["N", 4.232, 0.851, 11.531], ["Ti", 2.116, 0.934, 11.599], ["Ti", 2.116, 3.873, 11.785], ["N", 4.232, 3.868, 11.837], ["Ti", 2.116, 6.712, 12.081], ["N", 4.232, 6.726, 12.099], ["Ti", 2.116, 9.666, 12.702], ["N", 4.232, 9.739, 12.709], ["Ti", 4.232, 2.378, 13.071], ["N", 2.116, 2.241, 13.188], ["N", 2.116, 5.312, 13.581], ["Ti", 4.232, 5.521, 13.722], ["Ti", 4.232, 9.187, 14.658], ["Ti", 2.116, 3.583, 14.662], ["N", 2.116, 9.329, 14.692], ["N", 4.232, 3.56, 14.716], ["N", 4.232, 7.218, 14.822], ["Ti", 2.116, 7.222, 14.857], ["Ti", 4.232, 3.207, 16.728], ["Ti", 2.116, 9.554, 16.722], ["N", 4.232, 9.515, 16.784], ["N", 2.116, 3.189, 16.788], ["N", 4.232, 1.076, 16.864], ["N", 2.116, 7.357, 16.889], ["Ti", 4.232, 7.3, 16.918], ["Ti", 2.116, 1.085, 16.967], ["N", 4.232, 5.257, 17.051], ["Ti", 2.116, 5.248, 17.106], ["N", 2.116, 1.048, 18.96], ["Ti", 4.232, 9.511, 18.942], ["N", 2.116, 9.528, 18.965], ["Ti", 4.232, 1.049, 18.996], ["Ti", 2.116, 7.435, 18.992], ["Ti", 2.116, 3.151, 18.993], ["N", 4.232, 7.397, 19.035], ["N", 4.232, 3.155, 19.002], ["N", 2.116, 5.283, 19.072], ["Ti", 4.232, 5.262, 19.095], ["Ti", 2.116, 1.045, 21.086], ["N", 4.232, 9.519, 21.097], ["N", 4.232, 1.047, 21.115], ["Ti", 2.116, 9.522, 21.149], ["N", 2.116, 7.407, 21.128], ["Ti", 4.232, 7.417, 21.152], ["Ti", 2.116, 5.283, 21.144], ["N", 2.116, 3.16, 21.13], ["N", 4.232, 5.281, 21.167], ["Ti", 4.232, 3.15, 21.173], ["N", 2.116, 1.048, 23.234], ["N", 2.116, 9.516, 23.255], ["N", 4.232, 7.403, 23.26], ["N", 2.116, 5.281, 23.263], ["N", 4.232, 3.163, 23.267], ["Ti", 4.232, 1.049, 23.23], ["Ti", 4.232, 9.515, 23.238], ["Ti", 2.116, 7.409, 23.25], ["Ti", 4.232, 5.281, 23.238], ["Ti", 2.116, 3.158, 23.254]], "upper_crystal": {"fills_the_heights_above_A": 24.307, "vectors_A": [[-2.1161, -2.1161, 0.0], [2.1161, -2.1161, 0.0], [0.0, 2.1161, 2.1161]], "atoms_A": [["Ti", 6.348, 9.514, 21.133], ["N", 4.232, 11.63, 23.249]]}}, "notes_on_the_results": {"doubts": ["In the transmission's longer slab r²SCAN leaves a force of 0.22 eV/Å on a relaxed atom."]}, "run_times": ["r²SCAN relaxation between two leads, in our DFT code (158 atoms): 328 s on 32 vCPUs (AMD EPYC 9755).", "r²SCAN transmission in our DFT code (234 atoms): 170 s on one H100.", "PBEsol transmission in our DFT code (234 atoms): 140 s on one H100.", "LAK transmission in our DFT code (234 atoms): 186 s on one H100."]}